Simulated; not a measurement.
{"series": "Binding of H₂PO₄⁻, to give Ni(II) with n × phosphate, at a net charge of +2 − n", "what_changes": "the number of ligands, n", "about": "These values are gathered from the members' own records, and the series may have further members that aren't given here. A pair of members is compared in the methods that have both. The methods disagree on it if two put it in opposite orders, each by more than any stated margin, and it's otherwise too close to tell if one is within that margin. Signs are counted likewise. A percentage is null where the mean size is within the margin. Agreement between methods doesn't show that they're right.", "quantities": [{"quantity": "log₁₀ K of binding, with 12 outer waters", "methods_and_checks": ["Single points in def2-TZVPD and SMD water, with any CCSD(T) in a local approximation (DLPNO) and near its basis limit, on B3LYP-D4's structures and vibrations of the lowest forms that a learned potential proposed, at 25 °C. Any CCSD(T) has ωB97M-V's outer waters. All methods share their arrangements, which scatter by about 6 kJ/mol a solute, so small differences between members may be chance. Against 553 binding constants that were measured, or follow from measured constants, ωB97M-V's values with 12 outer waters were 2.5 powers of ten off on average (50% of their mean size), with a mean error of +1.8. The other methods' average misses were: PBE0-D3(BJ) 3.3, r²SCAN-D4 2.9, CCSD(T) 2.5 (on 131). Between like-charged cases that differ only in the ion or the ligand, the 2741 changes were off by 67% of their measured mean size, and 92% of the 1754 of a power of ten or more had the right sign. Within one oxidation state, the 2708 changes were off by 67% of their measured mean size, and 92% of the 1736 of a power of ten or more had the right sign. The check of ωB97M-V, whose marks were 2 powers of ten, 50% and 85%, was missed."], "members": [{"member": "n = 1", "note": "[Ni(H₂O)₆]²⁺ + H₂PO₄⁻ ⇌ [Ni(H₂PO₄)(H₂O)₅]⁺ + H₂O.", "ωB97M-V": 2.0, "PBE0-D3(BJ)": 3.2, "r²SCAN-D4": 2.3}, {"member": "n = 2", "note": "[Ni(H₂PO₄)(H₂O)₅]⁺ + H₂PO₄⁻ ⇌ [Ni(H₂PO₄)₂(H₂O)₄] + H₂O.", "ωB97M-V": -0.1, "PBE0-D3(BJ)": -0.5, "r²SCAN-D4": -1.3}, {"member": "n = 3", "note": "[Ni(H₂PO₄)₂(H₂O)₄] + H₂PO₄⁻ ⇌ [Ni(H₂PO₄)₃(H₂O)₃]⁻ + H₂O.", "ωB97M-V": 1.4, "PBE0-D3(BJ)": 2.0, "r²SCAN-D4": 1.2}], "agreement": {"margin": 0.5, "all methods": {"on_each_member's_sign": {"agree": 2, "disagree": 0, "too_close_to_tell": 1}, "on_each_pair's_order": {"agree": 3, "disagree": 0}}, "PBE0-D3(BJ) against ωB97M-V": {"on_each_member's_sign": {"agree": 2, "disagree": 0, "too_close_to_tell": 1}, "on_each_pair's_order": {"agree": 3, "disagree": 0}, "mean_difference": 0.467, "mean_absolute_difference_as_percent_of_the_mean_size": 62.9, "mean_absolute_difference_in_changes_between_members_as_percent_of_their_mean_size": 76.2}, "r²SCAN-D4 against ωB97M-V": {"on_each_member's_sign": {"agree": 2, "disagree": 0, "too_close_to_tell": 1}, "on_each_pair's_order": {"agree": 3, "disagree": 0}, "mean_difference": -0.367, "mean_absolute_difference_as_percent_of_the_mean_size": 48.6, "mean_absolute_difference_in_changes_between_members_as_percent_of_their_mean_size": 71.4}}}, {"quantity": "log₁₀ K of binding, with no outer waters", "methods_and_checks": ["Single points in def2-TZVPD and SMD water, with any CCSD(T) in a local approximation (DLPNO) and near its basis limit, on B3LYP-D4's structures and vibrations of the lowest forms that a learned potential proposed, at 25 °C. Each species' form was chosen by ωB97M-V, allowing for outer waters, and so needn't be its lowest without them, or in another method. Against 553 binding constants that were measured, or follow from measured constants, ωB97M-V's values with no outer waters were 9.3 powers of ten off on average (185% of their mean size), with a mean error of +9.3. The other methods' average misses were: PBE0-D3(BJ) 10.0, r²SCAN-D4 10.1, LC-ωPBE-D3(BJ) 10.4, CCSD(T) 9.1 (on 188). Between like-charged cases that differ only in the ion or the ligand, the 2741 changes were off by 121% of their measured mean size, and 93% of the 1754 of a power of ten or more had the right sign. Within one oxidation state, the 2708 changes were off by 120% of their measured mean size, and 93% of the 1736 of a power of ten or more had the right sign. The check of ωB97M-V, whose marks were 2 powers of ten, 50% and 85%, was missed."], "members": [{"member": "n = 1", "note": "[Ni(H₂O)₆]²⁺ + H₂PO₄⁻ ⇌ [Ni(H₂PO₄)(H₂O)₅]⁺ + H₂O.", "ωB97M-V": 6.1, "PBE0-D3(BJ)": 6.5, "r²SCAN-D4": 6.7, "LC-ωPBE-D3(BJ)": 6.2}, {"member": "n = 2", "note": "[Ni(H₂PO₄)(H₂O)₅]⁺ + H₂PO₄⁻ ⇌ [Ni(H₂PO₄)₂(H₂O)₄] + H₂O.", "ωB97M-V": 6.3, "PBE0-D3(BJ)": 6.4, "r²SCAN-D4": 7.1, "LC-ωPBE-D3(BJ)": 6.6}, {"member": "n = 3", "note": "[Ni(H₂PO₄)₂(H₂O)₄] + H₂PO₄⁻ ⇌ [Ni(H₂PO₄)₃(H₂O)₃]⁻ + H₂O.", "ωB97M-V": 3.7, "PBE0-D3(BJ)": 3.6, "r²SCAN-D4": 3.8, "LC-ωPBE-D3(BJ)": 3.6}], "agreement": {"margin": 0.5, "all methods": {"on_each_member's_sign": {"agree": 3, "disagree": 0}, "on_each_pair's_order": {"agree": 2, "disagree": 0, "too_close_to_tell": 1}}, "PBE0-D3(BJ) against ωB97M-V": {"on_each_member's_sign": {"agree": 3, "disagree": 0}, "on_each_pair's_order": {"agree": 2, "disagree": 0, "too_close_to_tell": 1}, "mean_difference": 0.133, "mean_absolute_difference_as_percent_of_the_mean_size": 3.7, "mean_absolute_difference_in_changes_between_members_as_percent_of_their_mean_size": 19.2}, "r²SCAN-D4 against ωB97M-V": {"on_each_member's_sign": {"agree": 3, "disagree": 0}, "on_each_pair's_order": {"agree": 2, "disagree": 0, "too_close_to_tell": 1}, "mean_difference": 0.5, "mean_absolute_difference_as_percent_of_the_mean_size": 9.3, "mean_absolute_difference_in_changes_between_members_as_percent_of_their_mean_size": 26.9}, "LC-ωPBE-D3(BJ) against ωB97M-V": {"on_each_member's_sign": {"agree": 3, "disagree": 0}, "on_each_pair's_order": {"agree": 2, "disagree": 0, "too_close_to_tell": 1}, "mean_difference": 0.1, "mean_absolute_difference_as_percent_of_the_mean_size": 3.1, "mean_absolute_difference_in_changes_between_members_as_percent_of_their_mean_size": 15.4}}}, {"quantity": "the product's shortest bond from the centre to that ligand, in Å", "methods_and_checks": ["B3LYP-D4 in C-PCM water, with no outer waters. Each species' form was chosen by ωB97M-V, allowing for outer waters, and so needn't be its lowest without them, or in another method."], "members": [{"member": "n = 1", "note": "In [Ni(H₂PO₄)(H₂O)₅]⁺.", "B3LYP-D4": 2.052}, {"member": "n = 2", "note": "In [Ni(H₂PO₄)₂(H₂O)₄].", "B3LYP-D4": 2.069}, {"member": "n = 3", "note": "In [Ni(H₂PO₄)₃(H₂O)₃]⁻.", "B3LYP-D4": 2.049}]}]}